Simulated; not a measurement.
{"formula": "W2FeB2", "space_group": "P4/mbm", "property": "altermagnetism and spin splitting", "method": {"name": "r²SCAN", "program": "dft", "known_error": "Its classing of a given order agreed with a second analysis for all 137 antiferromagnets in our tests, so it is as sure as the calculated order and structure."}, "notes": ["In the calculated order, spins are opposed in all of the Fe–Fe pairs at 3.14 Å and in none at 4.09 Å. The real crystal's pattern can be another.", "The values leave out spin–orbit coupling.", "The remaining notes are on the crystal's structure and ground state.", "r²SCAN can give a metal moments that are too large, or that the real one lacks, and can choose the wrong order."], "structure": {"cell": {"a": 5.787, "c": 3.141}, "sites": [["W", "4g", 0.178, 0.678, 0], ["Fe", "2b", 0, 0, 0.5], ["B", "4h", 0.3883, 0.8883, 0.5]], "relaxed_in": "r²SCAN", "starting_structure": "a calculated one from the Materials Project"}, "values": {"is_altermagnet": false, "largest_spin_moment_within_a_sphere_μB": 2.39, "best_other_order_less_best_altermagnet_meV_per_magnetic_atom": -20}, "ground_state": {"method": "r²SCAN", "program": "dft", "energy_above_hull_meV_per_atom": 0, "magnetic_order": "antiferromagnetic"}, "notes_on_the_results": {"notes": ["It isn't an altermagnet, since a translation takes one spin's atoms to the other's, which makes the two spins' bands the same at every k-point. Of the orders that were searched, the best altermagnet lies 20 meV per Fe higher. That compares the best order of each sort on the structure and k-points of the search's rougher runs, and so leaves out what each gains by relaxing."]}}